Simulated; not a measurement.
{"formula": "CuSc5Se8", "space_group": "F-43m", "property": "large polarons", "method": {"name": "r²SCAN, by Fröhlich's model and Feynman's solution of it, from the band masses, the Born charges and the vibrations at Γ", "program": "dft", "known_error": "In our tests on six simple semiconductors and halides, the electrons' coupling lay within 20% of the value that follows from measurements in five (listed by Devreese, arXiv:cond-mat/0004497) and was half of it in CuCl (whose measured phonon we took from memory), and holes, edges of d or f bands and compounds of Pb, Bi or Po weren't tested."}, "notes": ["Spin–orbit coupling is left out. Where an edge is made of the levels of Se, other than s levels, it can change that carrier's mass severalfold, and the other values change with the mass.", "Masses are in electron masses, at the polar phonons' energy from each band edge, and α is the Fröhlich coupling. The model leaves out short-range forces, which can trap a carrier whatever its α.", "The remaining notes are on the crystal's structure and ground state.", "r²SCAN puts Cu's and Ag's filled d levels too high, so such a compound's gap is typically 0.6 to 1.1 eV too narrow, and can close."], "caution": "Some of these results are doubtful; see the notes after them.", "structure": {"cell": {"a": 11.087}, "sites": [["Cu", "4a", 0, 0, 0], ["Sc", "4c", 0.25, 0.25, 0.25], ["Sc", "16e", 0.6307, 0.6307, 0.6307], ["Se", "16e", 0.3832, 0.3832, 0.3832], ["Se", "16e", 0.8719, 0.8719, 0.8719]], "relaxed_in": "r²SCAN", "starting_structure": "a calculated one from the Alexandria database"}, "values": {"electron_frohlich_coupling": 0.942, "electron_polaron_binding_meV": 32, "electron_polaron_mass_m_e": 0.87, "hole_frohlich_coupling": 1.46, "hole_polaron_binding_meV": 50, "hole_polaron_mass_m_e": null, "mean_longitudinal_polar_phonon_meV": 34}, "ground_state": {"method": "r²SCAN", "program": "dft", "energy_above_hull_meV_per_atom": 49, "magnetic_order": "none"}, "notes_on_the_results": {"notes": ["ε∞ is 8.12 and ε₀ is 15.2, and 1/ε∞ − 1/ε₀, as a mean over directions, is 0.0574. The longitudinal polar modes that screen most lie between 28 and 38 meV.", "Electrons, at Γ: the conductivity mass is 0.73, and α uses ⟨√m⟩² = 0.66. Summed over the polar modes, α is 0.94, and with a mean phonon of 34 meV the length √(ħ/2mω) is 13.0 Å. The polaron is bound by 32.4 meV, and its mass is 0.87.", "Holes, at Γ: the conductivity mass is 1.8, and α uses ⟨√m⟩² = 1.6, over 3 bands. Summed over the polar modes, α is 1.46, and with a mean phonon of 34 meV the length √(ħ/2mω) is 8.4 Å. The polaron is bound by 50.4 meV, and its mass is 2.3. By direction and band, the masses run from about 0.35 to 4.7 or more, so one mass stands for them only roughly. The band is no ellipsoid, and by a rough estimate its warping could change the polaron's mass by over a fifth. So the polaron's mass counts as no value.", "Each band within 0.12 eV of an edge is calculated out to 0.4 Å⁻¹ from it, and interpolated smoothly between the calculated directions. The conductivity mass is from the carriers' mean squared speed in those bands, by Boltzmann's weights. Their kT is set to two fifths of the phonons' energy, so that a parabolic band's current would be carried at that energy.", "For the coupling and the range of masses, a band is taken as a parabola in each direction, which understates α and the polaron's mass where it flattens further out. Where it doesn't reach the phonons' energy, the parabola is fitted where it comes nearest to that, and is rough. In the coupling, a split-off band counts by its Boltzmann factor at 300 K, or is left out if it's over 0.04 eV away and flat in some direction. A polaron's mass is the conductivity mass times the factor that Feynman's whole solution gives for the ellipsoid that best fits its band.", "With so narrow a calculated gap, ε∞ and a light band's mass can be far off, and the polarons' values with them."]}, "run_times": {"this_property": ["r²SCAN DFPT Γ-point phonons, permittivity and Born charges with their ground state (14 atoms, 4×4×4 k-mesh, further k-points of its own for the field's response): 37 s on 16 vCPUs (AMD EPYC).", "r²SCAN single point with band energies (14 atoms, 3×3×3 k-mesh, bands at 49 k-points): 9 s on 16 vCPUs (AMD EPYC).", "Together these used 12 vCPU-minutes."]}}